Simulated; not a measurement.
{"formula": "CuGaW2O8", "space_group": "C2/c", "property": "spin–orbit splittings at the band edges", "method": {"name": "r²SCAN with spin–orbit coupling", "program": "dft", "known_error": "In our tests on 11 semiconductors with no atom heavier than tellurium, r²SCAN's split-off energies were typically 5% under the measured ones (in Carrier and Wei, arXiv:cond-mat/0403409), while its gaps are usually too narrow, and its spin splittings have had only one test against measurement (Sakano et al., arXiv:1205.3005)."}, "notes": ["The bands, and so the gap, were made self-consistent with spin–orbit coupling, with no atom moved.", "The crystal has an inversion, which with time reversal keeps every level twofold, so no band's spins are split.", "Coordinates of k are in the reciprocal axes of the conventional cell.", "The remaining notes are on the crystal's structure and ground state.", "r²SCAN binds monovalent Cu in oxides too weakly against divalent Cu and the metal, by about 0.1 eV for each Cu atom in our test against measurement. So it makes Cu₂O unstable against CuO and Cu, though the real one is stable.", "r²SCAN puts Cu's and Ag's filled d levels too high, so such a compound's gap is typically 0.8 to 1.5 eV too narrow, and can close."], "values": {"r²SCAN_gap_without_the_coupling_eV": 0.88, "r²SCAN_gap_with_the_coupling_eV": 0.87, "valence_top_at": "near k = (0.72, 0, 0.47)", "conduction_bottom_at": "zone-boundary point k = (0, 1, 0)", "valence_spin_splitting_meV": 0, "valence_spin_splitting_coefficient_α_eV_Å": 0, "conduction_spin_splitting_meV": 0, "conduction_spin_splitting_coefficient_α_eV_Å": 0}, "structure": {"cell": {"a": 9.211, "b": 11.369, "c": 4.914, "beta": 90.63}, "sites": [["Cu", "4e", 0, 0.161, 0.25], ["Ga", "4e", 0, 0.6669, 0.25], ["W", "8f", 0.2509, 0.4099, 0.2547], ["O", "8f", 0.1178, 0.3183, 0.0825], ["O", "8f", 0.1215, 0.1951, 0.6087], ["O", "8f", 0.1352, 0.4399, 0.5773], ["O", "8f", 0.144, 0.0488, 0.0573]], "relaxed_in": "r²SCAN", "starting_structure": "a calculated one from the Materials Project"}, "ground_state": {"method": "r²SCAN", "program": "dft", "energy_above_hull_meV_per_atom": 20, "magnetic_order": "none"}, "notes_on_the_results": {"notes": ["Without the coupling, neither edge is a threefold level that lies clear of the other bands, so no split-off energy is given."]}, "run_times": {"this_property": ["r²SCAN+SOC single point with band energies (24 atoms, 54 k-points, with a search for the band edges over many further k-points): 23 s on 16 vCPUs (AMD EPYC)."]}}